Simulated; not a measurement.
{"formula": "NaYMgCl6", "space_group": "P-31c", "property": "Bader charges", "method": {"name": "r²SCAN+rVV10, with Bader's analysis of the density", "program": "our DFT code", "known_error": "In our tests on over 100 crystals, our DFT code's and VASP's mean charges of an element differed by 0.01 e in the median, and by about 0.3 e at most, in perchlorates, where our DFT code's match a calculation with all the electrons."}, "notes": ["A Bader charge is not an oxidation state: in a salt it's usually smaller, and in an alloy it also counts how the atoms share the space.", "Our own script averages the atoms' charges, and gives any maximum of the density on a bond between two like atoms of a non-metal or metalloid to those atoms.", "The remaining notes are on the crystal's structure and ground state.", "The gap of a halide in r²SCAN+rVV10 is typically 25 to 35% too narrow, by our tests."], "structure": {"cell": {"a": 6.579, "c": 12.012}, "sites": [["Na", "2b", 0, 0, 0], ["Y", "2c", "1/3", "2/3", 0.25], ["Mg", "2d", "2/3", "1/3", 0.25], ["Cl", "12i", 0.0156, 0.3615, 0.6302]], "relaxed_in": "r²SCAN+rVV10", "starting_structure": "a calculated one from the Alexandria database"}, "values": {"mean_charges_e": {"Na": 0.89, "Y": 2.19, "Mg": 1.74, "Cl": -0.8}, "mean_basin_volumes_Å3": {"Na": 9.5, "Y": 13.8, "Mg": 5.5, "Cl": 32.6}}, "ground_state": {"method": "r²SCAN+rVV10", "program": "our DFT code", "energy_above_hull_meV_per_atom": 1, "magnetic_order": "none"}, "run_times": {"this_property": ["Our DFT code, r²SCAN+rVV10 single point with Bader charges (18 atoms, 108 k-points): 7 s on 16 vCPUs (AMD EPYC)."]}}